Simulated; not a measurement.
{"formula": "RbLiTiSe3", "space_group": "C2/c", "property": "refractive index and optical absorption", "method": {"name": "r²SCAN+rVV10 by independent particles, moved to HSE06's gap, without excitons, local fields, phonons or spin–orbit coupling", "program": "dft", "known_error": "In our tests on 54 crystals with direct gaps over 1.2 eV, it missed the refractive index measured below the gap by 3% on average, while Abbe numbers were about a quarter too high, and absorption near the edge was often only half the measured."}, "notes": ["The onsets share the error of HSE06's gap. In our tests on 150 semiconductors to which it gave 1 to 4 eV, HSE06 missed the measured gap by 0.3 eV on average, and was up to about 1 eV too narrow in ionic ones."], "caution": "Some of these results are doubtful; see the notes after them.", "values": {"refractive_index_at_long_wavelengths": 2.57, "electronic_permittivity": 6.62, "refractive_index_at_589_nm": 2.97, "refractive_index_at_589_nm_by_polarisation": {"at 40° from a": 2.34, "along b": 2.95, "at 30° from c": 3.54}, "birefringence_at_long_wavelengths": 0.321, "birefringence_at_589_nm": 1.198, "abbe_number": null, "onset_of_direct_absorption_at_1_per_μm_eV": 1.6, "onset_above_band_gap_eV": 0.01, "onset_of_direct_absorption_at_10_per_μm_eV": 2.17, "direct_absorption_at_589_nm_per_μm": 8.0, "efficiency_of_an_ideal_solar_cell_0.5_μm_thick_by_direct_absorption_percent": 30.1}, "structure": {"cell": {"a": 7.032, "b": 13.041, "c": 6.858, "beta": 99.84}, "sites": [["Rb", "4e", 0, 0.2445, 0.25], ["Li", "4e", 0, 0.9297, 0.25], ["Ti", "4e", 0, 0.5567, 0.25], ["Se", "4e", 0, 0.7348, 0.25], ["Se", "8f", 0.2395, 0.4707, 0.5067]], "relaxed_in": "r²SCAN+rVV10", "starting_structure": "a calculated one, made by putting other elements into a structure from the Materials Project or the Crystallography Open Database and relaxing it with the learned potential PET-OMat"}, "ground_state": {"method": "r²SCAN+rVV10", "program": "dft", "energy_above_hull_meV_per_atom": 17, "magnetic_order": "none"}, "notes_on_the_results": {"notes": ["Every transition is moved up by 0.62 eV, which makes the least direct gap 1.58 eV, as in HSE06. That is also its band gap.", "The transition across r²SCAN+rVV10's least direct gap, at Γ, is weak: its Kane energy 2|p|²/m is 0.79 eV, as a mean over polarisations. The first transition at that point whose mean Kane energy is 1 eV or more lies 1.72 eV higher.", "Some polarisation reaches 1 per μm at 1.58 eV, and at 2.25 eV all of them do, a spread of 0.66 eV. The first polarisation lies at 37° from c and the last along b, 90° apart.", "Up to 9 eV, the mean ε₂, smoothed by 0.1 eV, has peaks of 6.7 at 3.1 eV, 6.8 at 4.3 eV, 4.4 at 5.4 eV and 4.1 at 7.4 eV.", "Light of 589 nm lies above the direct gap, so the index there is the real part of a complex one, which we haven't tested and which can change fast with the wavelength. The mean index rises by 0.0908 from 656 to 486 nm, for an Abbe number of 21.8, which doesn't count, since the crystal absorbs at or near those wavelengths.", "Sunlight (AM1.5G) offers 26.1 mA/cm² above the band gap of 1.58 eV, of which a film 500 nm thick on a mirror, with no reflection at its front, absorbs 25.4. With only the radiative loss of a perfect absorber with that gap, a film's efficiency would be 30.1%.", "The remaining notes are on the crystal's structure and ground state.", "At its size, the gap in r²SCAN+rVV10 is typically 20 to 40% too narrow, by our tests, and can be under half the real one."]}, "run_times": {"this_property": ["HSE06 single point with band energies (12 atoms, 45 k-points, bands at 5 k-points): 15 s on 16 vCPUs (AMD EPYC).", "r²SCAN+rVV10 single point with independent-particle optics (12 atoms, 108 k-points, 139 bands, k·p interpolation between the k-points): 36 s on 16 vCPUs (AMD EPYC).", "r²SCAN+rVV10 single point with independent-particle optics (12 atoms, 108 k-points, 1 k-point for the optics, 29 empty bands): 17 s on 16 vCPUs (AMD EPYC).", "Together these used 18 vCPU-minutes."]}}